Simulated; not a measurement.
{"formula": "NiPd3", "space_group": "Pm-3m", "property": "orbital make-up of the electronic states", "method": {"name": "r²SCAN, with Löwdin's projections of the states", "program": "our DFT code", "known_error": "In our tests on 61 crystals, our DFT code and VASP agreed within 0.05 eV on a centre and 1 point on a share nine times in ten, but another choice of orbitals often changes a share by 10 to 60% of itself, and typically moves a centre by 0.1 eV, or by 0.3 for an early metal's d and 0.7 for a metal's p."}, "notes": ["Our DFT code projects the states on free atoms' orbitals, made orthogonal by Löwdin's method, and our own script averages over energy, so counts and shares are approximate.", "A shell's centre is the mean energy of the middle 80% of its filled states, over all its element's atoms, and its marks are the means around their 10% and 90% points. Its count includes its share of the bonds, so a formally empty shell has one too.", "Energies are from the Fermi level, and states are counted down to −12 eV. A shell may have gaps between its marks, so its centre is a mean and needn't be a level. Weight in a distant band can pull a mark far out, and the centre too.", "Densities of states are of both spins, and are converged to about 5%, except beside narrow peaks and in dips. Those at the Fermi level are averaged over about 0.1 eV, so beside a steep edge they take in its tail.", "The rest of the states lies in shells that aren't named, such as most elements' outer s, or in no orbital, as between the atoms. Most metals' empty p shells aren't projected on, so their neighbours' counts and shares take in part of that weight.", "The remaining notes are on the crystal's structure and ground state.", "r²SCAN can give a metal moments that are too large, or that the real one lacks, and can choose the wrong order."], "structure": {"cell": {"a": 3.826}, "sites": [["Ni", "1a", 0, 0, 0], ["Pd", "3c", 0, 0.5, 0.5]], "relaxed_in": "r²SCAN", "starting_structure": "a calculated one from the Alexandria database"}, "values": {"filled_shells": {"Ni 3d": {"electrons_per_atom": 8.7, "centre_eV": -2.0, "lower_mark_eV": -4.0, "upper_mark_eV": -0.6}, "Pd 4d": {"electrons_per_atom": 9.3, "centre_eV": -2.92, "lower_mark_eV": -5.0, "upper_mark_eV": -0.8}}, "states_at_the_fermi_level_per_eV_per_atom": 1.29, "mean_states_per_eV_per_atom_in_ranges_from_the_fermi_level": {"−1.5 to 0 eV": 1.67, "−0.3 to 0 eV": 1.21, "0 to 0.3 eV": 1.34, "0 to 1.5 eV": 0.56}, "shares_at_the_fermi_level_percent": {"Pd 4d": 56, "Ni 3d": 37, "the rest": 7}, "states_at_the_fermi_level_per_eV_per_atom_of_its_element": {"Ni 3d": 1.91, "Pd 4d": 0.96}}, "ground_state": {"method": "r²SCAN", "program": "our DFT code", "energy_above_hull_meV_per_atom": 51, "magnetic_order": "ferromagnetic"}, "notes_on_the_results": {"notes": ["Within 1.5 eV of the Fermi level the density of states, per eV and atom and averaged over about 0.1 eV, is highest (2.39) at −1.10 eV. Within 1.5 eV of the Fermi level it is lowest (0.24) at the upper end of that range.", "The remaining notes are on the crystal's structure and ground state.", "The crystal lies 51 meV per atom above another structure of this formula, one built by analogy with a form of NiPdPt₂, in space group P4/mmm."]}, "run_times": {"this_property": ["Our DFT code, r²SCAN single point with density of states (4 atoms, 9×9×9 k-mesh, 17×17×17 k-mesh for the density of states, spin-polarised): 23 s on 4 vCPUs (AMD EPYC)."]}}